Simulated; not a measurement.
{"formula": "RbNaInCl3", "space_group": "P2_1/m", "property": "Bader charges", "method": {"name": "r²SCAN+rVV10, with Bader's analysis of the density", "program": "our DFT code", "known_error": "In our tests on over 100 crystals, our DFT code's and VASP's mean charges of an element differed by 0.01 e in the median, and by about 0.3 e at most, in perchlorates, where our DFT code's match a calculation with all the electrons."}, "notes": ["Sites are numbered by element in the order of the structure's list, and are given only where an element's atoms differ by 0.05 e or more.", "A Bader charge is not an oxidation state: in a salt it's usually smaller, and in an alloy it also counts how the atoms share the space.", "Our own script averages the atoms' charges, and gives any maximum of the density on a bond between two like atoms of a non-metal or metalloid to those atoms.", "The remaining notes are on the crystal's structure and ground state.", "The gap of a halide in r²SCAN+rVV10 is typically 25 to 35% too narrow, by our tests."], "values": {"mean_charges_e": {"Rb": 0.86, "Na": 0.88, "In": 0.72, "Cl": -0.82}, "charges_of_unlike_sites_e": {"Cl1": -0.83, "Cl2": -0.75, "Cl3": -0.88}, "mean_basin_volumes_Å3": {"Rb": 27.8, "Na": 10.1, "In": 34.4, "Cl": 35.5}}, "structure": {"cell": {"a": 9.127, "b": 4.294, "c": 10.066, "beta": 93.13}, "sites": [["Rb", "2e", 0.1391, 0.25, 0.1803], ["Na", "2e", 0.1425, 0.25, 0.589], ["In", "2e", 0.6139, 0.25, 0.1765], ["Cl", "2e", 0.139, 0.25, 0.8547], ["Cl", "2e", 0.6161, 0.25, 0.9076], ["Cl", "2e", 0.841, 0.25, 0.5649]], "relaxed_in": "r²SCAN+rVV10", "starting_structure": "a calculated one from the Alexandria database"}, "ground_state": {"method": "r²SCAN+rVV10", "program": "our DFT code", "energy_above_hull_meV_per_atom": 111, "magnetic_order": "none"}, "notes_on_the_results": {"notes": ["The basins leave out 9% of the cell, where the density is under 0.001 electrons per bohr³."]}, "run_times": {"this_property": ["Our DFT code, r²SCAN+rVV10 single point with Bader charges (12 atoms, 108 k-points): 13 s on 16 vCPUs (Intel Xeon)."]}}